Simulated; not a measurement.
{"formula": "Cu2BeSnSe4", "space_group": "I-4", "property": "surface energy and band edges", "of": {"face": "(1 1 2)", "terminations": ["Cu2BeSn, with Se at 0.64 Å beneath it as cut", "Se, with 2 Se at 0.16 Å, Se at 0.32 Å and Cu2BeSn at 0.96 Å beneath it as cut"]}, "method": {"name": "r²SCAN on a slab", "program": "dft"}, "notes": ["The cut breaks 3.7 Cu–Se (2.41 to 2.42 Å), 1.9 Be–Se (2.25 Å) and 1.9 Sn–Se (2.57 Å) bonds per nm², for the two new faces together.", "The slab's two sides differ, so its energy and stress are their means, and any pair of numbers is in the order of the terminations.", "The slab is bare and stoichiometric. A learned potential (PET-OMat) chose its cut.", "The values leave out spin–orbit coupling.", "The remaining notes are on the crystal's structure and ground state.", "r²SCAN puts Cu's and Ag's filled d levels too high, so such a compound's gap is typically 0.6 to 1.1 eV too narrow, and can close."], "caution": "Some of these results are doubtful; see the notes after them.", "values": {"mean_surface_energy_J_per_m2": null, "ionisation_energy_eV": null, "electron_affinity_eV": null}, "structure": {"cell": {"a": 5.593, "c": 11.016}, "sites": [["Cu", "2a", 0, 0, 0], ["Cu", "2c", 0, 0.5, 0.25], ["Be", "2b", 0, 0, 0.5], ["Sn", "2d", 0, 0.5, 0.75], ["Se", "8g", 0.224, 0.2507, 0.3871]], "relaxed_in": "r²SCAN", "starting_structure": "a calculated one, made by putting other elements into a structure from the Materials Project or the Crystallography Open Database and relaxing it with the learned potential PET-OMat", "slab": {"atoms": 48, "thickness_A": 19.3, "surface_cell": {"a": 6.78, "b": 7.91, "gamma": 90.0}}}, "ground_state": {"method": "r²SCAN", "program": "dft", "energy_above_hull_meV_per_atom": 18, "magnetic_order": "none"}, "notes_on_the_results": {"notes": ["As cut, the slab has an electric field inside, from a polar cut or from charge that passes between its sides, and it wasn't relaxed. Another termination of this face needn't have one. Such a field tilts a slab's levels, and makes its energy depend on its thickness. So its figures are unreliable, and none is given as a value."], "on_the_method": {"known_error": "None applies, since it gives no value."}}, "run_times": {"this_property": ["The learned potential PET-OMat, first guess at the structure, which DFT may not use (8 atoms): 11 s on 4 vCPUs (AMD EPYC).", "The learned potential PET-OMat, screening and relaxations of candidate slabs, 5 runs (at most 128 atoms): from 60 s (1 face) to 7.1 min (14 faces) on 16 vCPUs (AMD EPYC), summing to 12 min.", "r²SCAN single point, 47 runs: from 21 s (32 atoms, 8 k-points, cell with vacuum) to 21 min (144 atoms, 20 k-points, cell with vacuum) on 16 vCPUs (AMD EPYC), summing to 2.8 h.", "r²SCAN single point, 6 runs: from 27 s (8 atoms, 225 k-points) to 49 s (24 atoms, 9 k-points, cell with vacuum) on 4 vCPUs (AMD EPYC), summing to 3.8 min.", "r²SCAN relaxation in a fixed cell, 18 runs (cell with vacuum): from 45 s (24 atoms, 16 k-points, 5 steps) to 20 min (144 atoms, 14 k-points, 8 steps) on 16 vCPUs (AMD EPYC), summing to 80 min.", "HSE06 single point with band energies (8 atoms, 5×5×5 k-mesh, bands at 1 k-point): 47 s on 16 vCPUs (AMD EPYC).", "r²SCAN single point with band energies, 2 runs (8 atoms, bands at 1 k-point): 12 s (5×5×5 k-mesh) and 13 s (128 k-points) on 4 vCPUs (AMD EPYC).", "r²SCAN single point with band energies (48 atoms, 60 k-points, bands at 22 k-points, cell with vacuum): 4.4 min on 16 vCPUs (AMD EPYC).", "HSE06 single point, 2 runs (cell with vacuum): 14 min (24 atoms, 9 k-points) and 29 min (32 atoms, 8 k-points) on 16 vCPUs (AMD EPYC).", "HSE06 single point, 3 runs (cell with vacuum): from 43 min (48 atoms, 6 k-points) to 1.9 h (64 atoms, 4 k-points) on 32 vCPUs (AMD EPYC), summing to 3.8 h.", "Together these used 204 vCPU-hours.", "These runs were for 9 cuts of its faces together."]}}